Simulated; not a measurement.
{"formula": "Pb2P2S6", "space_group": "P2_1/c", "property": "band gap", "method": {"name": "HSE06, without phonons or spin–orbit coupling, but for the values that name the coupling", "program": "dft", "known_error": "In our tests on 56 compounds of Tl, Pb or Bi, HSE06 without spin–orbit coupling missed the measured gap by 0.5 eV on average, and was usually too wide."}, "notes": ["HSE06's band edges were sought on its k-mesh, at points where the ground state's bands lie at or near their edges, and where its own levels pointed to a narrower gap. So a place that symmetry doesn't fix is usually taken from those bands, and is only rough.", "The change that spin–orbit coupling makes to the gap is from HSE06 made self-consistent with it.", "In our tests on 16 gaps under 4 eV, HSE06 with the coupling was 0.2 eV narrower than measured on average, and it can be 1 eV narrower in an ionic crystal.", "Coordinates of k are in the reciprocal axes of the conventional cell."], "structure": {"cell": {"a": 6.721, "b": 7.549, "c": 11.405, "beta": 124.42}, "sites": [["Pb", "4e", 0.2159, 0.1212, 0.2509], ["P", "4e", 0.1287, 0.6084, 0.0657], ["S", "4e", 0.0888, 0.1997, 0.9402], ["S", "4e", 0.278, 0.6905, 0.9625], ["S", "4e", 0.3665, 0.5034, 0.2598]], "relaxed_in": "r²SCAN", "starting_structure": "a calculated one from the Materials Project"}, "values": {"band_gap_eV": 2.99, "gap_type": "indirect", "valence_top_at": "near k = (0.22, 0.47, −0.39)", "conduction_bottom_at": "near k = (0.5, 0.3, 0)", "least_direct_gap_eV": 3.16, "least_direct_gap_at": "near k = (0.45, 0, −0.66)", "band_gap_with_spin_orbit_eV": 2.66, "least_direct_gap_with_spin_orbit_eV": 2.82}, "measured": ["Measured: band gap 2.57 eV.", "Measured: band gap 2.46 eV (monoclinic).", "Measured: band gap 2.6 eV."], "ground_state": {"method": "r²SCAN", "program": "dft", "energy_above_hull_meV_per_atom": 0, "band_gap_eV": 2.57, "band_gap_with_spin_orbit_eV": 2.24, "magnetic_order": "none"}, "run_times": {"this_property": ["HSE06 single point with band energies (20 atoms, 24 k-points, bands at 11 k-points): 14 s on 32 vCPUs (AMD EPYC).", "HSE06 single point with band energies (20 atoms, 8 k-points, bands at 5 k-points): 25 s on 16 vCPUs (Intel Xeon).", "HSE06+SOC single point with band energies (20 atoms, 8 k-points, bands at 5 k-points): 2.4 min on 32 vCPUs (AMD EPYC).", "Together these used 92 vCPU-minutes."]}}